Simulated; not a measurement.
{"formula": "LaOBr", "space_group": "P4/nmm", "property": "relaxed structure and ground state", "method": {"name": "LAK", "program": "VASP 6.6.1", "in_general": "The crystal is relaxed with density functional theory in VASP, a plane-wave PAW code, using LAK, a meta-GGA functional, with spin. DFT starts from a learned potential's guess (PET-MAD or PET-OMat) where that lies near the starting structure, and from the starting structure too where the guess goes far. A few collinear magnetic orders are tried wherever a moment survives, and the relaxation keeps the starting symmetry unless such an order lowers it. All this is at 0 K, for perfectly ordered crystals, without zero-point energy, spin–orbit coupling, a Hubbard U or long-range dispersion forces. VASP gives the energies, forces and stresses, and our own optimiser moves the atoms and the cell, with the stress corrected for the finite cutoff."}, "structure": {"origin_choice": 2, "cell": {"a": 4.178, "c": 7.764}, "sites": [["La", "2c", 0.25, 0.25, 0.1562], ["O", "2a", 0.75, 0.25, 0], ["Br", "2c", 0.25, 0.25, 0.6425]], "relaxed_in": "LAK", "starting_structure": "a measured one from the Crystallography Open Database", "before_relaxation": {"space_group": "P4/nmm", "origin_choice": 2, "cell": {"a": 4.159, "c": 7.392}, "sites": [["La", "2c", 0.25, 0.25, 0.1622], ["O", "2a", 0.75, 0.25, 0], ["Br", "2c", 0.25, 0.25, 0.6349]]}}, "values": {"volume_Å3_per_atom": 22.59, "density_g_per_cm3": 5.75, "formation_energy_eV_per_atom": -3.284, "band_gap_eV": 4.51, "least_direct_gap_eV": 4.51, "magnetic_order": "none"}, "measured": ["Measured at an unlisted temperature: a = 4.159 Å and c = 7.392 Å (Haeuseler and Jung, Materials Research Bulletin 21, 1291, 1986; COD 1530049). The relaxed volume is 6.0% larger. In the measured cell, the relaxed fractional coordinates put every atom within 0.06 Å of its measured place."], "notes_on_the_results": {"notes": ["Relaxed LaOBr: space group P4/nmm, 6 atoms in the primitive cell, 22.59 Å³ per atom, 5.75 g/cm³", "Neighbours: La has 4 O at 2.42 Å and 5 Br (4 at 3.34 and 1 at 3.78 Å) [1 more Br at 3.99 Å]. O has 4 La at 2.42 Å. Br has 5 La (4 at 3.34 and 1 at 3.78 Å). The shortest La–La distance is 3.82 Å.", "The strongest bonds, judged by their lengths, form a three-dimensional network, which would be layers without the La–Br bonds of 3.78 Å or more.", "Formation energy: −3.284 eV per atom, from double hcp La (space group P6_3/mmc, antiferromagnetic in LAK, unlike the real metal), O₂ molecules and solid Br₂ (space group Cmce).", "Magnetism: no moments survive from a start with parallel spins.", "Band gap (LAK): 4.51 eV, direct, at Γ."]}, "run_times": {"this_calculation": ["VASP, LAK single point (6 atoms, 75 k-points, spin-polarised, light settings): 1.8 min on 4 vCPUs (AMD EPYC).", "The learned potential PET-OMat, finite-difference Hessian to precondition DFT's relaxation, 3 runs (6 atoms): 7 to 9 s each on 4 vCPUs (Intel Xeon), summing to 24 s.", "VASP, LAK relaxation, 3 runs (6 atoms): from 3.5 min (36 k-points, 3 steps) to 5.3 min (75 k-points, 4 steps) on 4 vCPUs (AMD EPYC), summing to 14 min.", "VASP, LAK single point with band energies (6 atoms, 64 k-points, bands at 70 k-points): 5.0 min on 4 vCPUs (AMD EPYC).", "Together these used 85 vCPU-minutes."]}}